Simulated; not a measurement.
{"formula": "Fr2KV3F12", "space_group": "R-3", "property": "Bader charges", "method": {"name": "r²SCAN+U (U = 1 eV on V), with Bader's analysis of the density", "program": "our DFT code", "known_error": "In our tests on over 100 crystals, our DFT code's and VASP's mean charges of an element differed by 0.01 e in the median, and by about 0.3 e at most, in perchlorates, where our DFT code's match a calculation with all the electrons."}, "notes": ["A Bader charge is not an oxidation state: in a salt it's usually smaller, and in an alloy it also counts how the atoms share the space.", "Our own script averages the atoms' charges, and gives any maximum of the density on a bond between two like atoms of a non-metal or metalloid to those atoms.", "The values leave out spin–orbit coupling.", "The remaining notes are on the crystal's structure and ground state.", "Nearly all the compounds of Fr from which the hull is built are copies of like elements' compounds, so a missing competing phase is likelier than usual.", "In our tests on five chlorides and bromides, the gap in r²SCAN with a U was up to 1.5 eV too narrow. We have tested no fluoride, whose gap may be several eV too narrow.", "r²SCAN+U can choose the wrong magnetic order, or give one to a crystal that really has none.", "With a U, an order of the d orbitals can distort a crystal far more than it really does."], "caution": "The crystal's structure or ground state is in some doubt; see the notes after the results.", "values": {"mean_charges_e": {"Fr": 0.96, "K": 0.9, "V": 2.12, "F": -0.77}, "mean_basin_volumes_Å3": {"Fr": 41.5, "K": 19.1, "V": 7.8, "F": 15.5}}, "structure": {"cell": {"a": 7.539, "c": 18.967}, "sites": [["Fr", "6c", 0, 0, 0.3852], ["K", "3a", 0, 0, 0], ["V", "9d", 0.5, 0, 0.5], ["F", "18f", 0.02, 0.5084, 0.401], ["F", "18f", 0.0789, 0.5443, 0.8266]], "relaxed_in": "r²SCAN+U (U = 1 eV on V)", "starting_structure": "a guess, made by putting other elements into another crystal's structure, with its cell estimated from like compounds, by learned potentials and a fit to DFT's volumes"}, "ground_state": {"method": "r²SCAN+U", "program": "our DFT code", "energy_above_hull_meV_per_atom": 0, "magnetic_order": "ferromagnetic", "kind_of_order_is_decided_in_this_method": false}, "notes_on_the_results": {"notes": ["The remaining notes are on the crystal's structure and ground state.", "The crystal's structure is within 0.1 Å of space group R-3m.", "The crystal's relaxation began in space group R-3m with 18 atoms in the primitive cell, and didn't keep that symmetry.", "The magnetic order is undecided, since the lowest states are too close to rank with confidence."]}, "run_times": {"this_property": ["Our DFT code, r²SCAN+U single point with Bader charges (18 atoms, 256 k-points, spin-polarised): 83 s on 16 vCPUs (Intel Xeon)."]}}